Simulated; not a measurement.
{"formula": "SrAgP", "space_group": "P6_3/mmc", "property": "point defect", "of": {"defect": "S on P's site"}, "method": {"name": "r²SCAN supercell at one k-point, searched from several starting structures in PBEsol, corrected for its size, and set against HSE06's band edges", "program": "VASP 6.6.1, with our DFT code for the band edges and the permittivity, and pydefect 0.10.1 for the correction", "known_error": "Twenty donors' levels were 0.15 eV from measured ones on average, but the seven deeper than 0.1 eV were 0.4 off and the worst 1.4; formation energies were 0.5 eV off for Schottky and Frenkel pairs, nearly all in halides, and a like calculation of neutral oxygen vacancies was 0.8 eV off."}, "notes": ["Charges from +1 to −1 were calculated, in a supercell of 48 atoms whose images lie 11.3 Å apart. There, at one mean-value k-point, away from Γ, VASP relaxed ten defect structures with PBEsol, and then, with r²SCAN, the best at each charge that the defect held. A relaxation stops, often at its first step in the second functional, once it is predicted to gain under 4 meV more in the first or 8 meV in the second, and that gain is counted. One that runs out of steps may have up to 50 meV left. The size correction (after Kumagai and Oba) uses a static permittivity of 20 to 24 by axis.", "Only the nearest neighbours are listed, so longer bonds may be left out."], "caution": "Some of these results are doubtful; see the notes after them.", "structure": {"cell": {"a": 4.407, "c": 8.321}, "sites": [["Sr", "2a", 0, 0, 0], ["Ag", "2c", "1/3", "2/3", 0.25], ["P", "2d", "1/3", "2/3", 0.75]], "relaxed_in": "r²SCAN", "starting_structure": "a measured one from the Crystallography Open Database"}, "values": {"host_band_gap_eV": 0.89, "stable_charges": [1, 0], "transition_levels": [{"charges": "+1/0", "above_valence_band_eV": 0.89, "below_conduction_band_eV": 0.0, "kind": "shallow donor"}], "formation_energy_with_fermi_level_at_valence_band_top_eV": {"+1": 1.52, "0": 2.41}, "formation_energy_with_fermi_level_in_mid_gap_eV": 1.97, "growth_for_these_energies": {"favours_the_defect": "most", "chemical_potentials_from_elements_at_0_K_eV": {"S": -2.49, "P": -0.23}, "in_equilibrium_with": ["elemental Ag", "solid SrS from the Materials Project"]}}, "ground_state": {"method": "r²SCAN", "program": "our DFT code", "energy_above_hull_meV_per_atom": 0, "magnetic_order": "none"}, "notes_on_the_results": {"notes": ["Aligned by the mean electrostatic potential, HSE06's valence-band top lies 0.28 eV below r²SCAN's, and its conduction-band bottom 0.03 eV above r²SCAN's, whose gap is 0.58 eV with the supercell's settings. Unless it is said below, a deep level stays put while those edges move, so its depth changes by that edge's shift.", "The level (+1/0) is shallow: no deeper state of its electron was found by a search that began in PBEsol, and a hydrogen-like model with a calculated band mass of 0.11 free-electron masses binds it by under 0.01 eV.", "At a charge of +1, it has 3 Ag at 2.67 Å and 6 Sr at 3.31 Å, where P had 3 Ag at 2.54 Å and 6 Sr at 3.29 Å.", "At a charge of −1 the extra electrons spread widely from each of the search's usual starting structures that settled in PBEsol, whose conduction band lies too low. So four distorted starting structures were relaxed again at a k-point where that band lies 0.13 eV higher. None gave a settled structure with those electrons localised in the gap. A DX centre isn't ruled out.", "The remaining notes are on the crystal's structure and ground state.", "At its size, the gap in r²SCAN is typically 20 to 40% too narrow, by our tests, and can be under half the real one."]}, "run_times": {"this_property": ["Our DFT code, r²SCAN single point (6 atoms, 75 k-points): 5 s on 4 vCPUs (AMD EPYC).", "Our DFT code, HSE06 single point with band energies (6 atoms, 144 k-points, bands at 1 k-point): 20 s on 16 vCPUs (AMD EPYC).", "Our DFT code, r²SCAN single point with band energies (6 atoms, 196 k-points, bands at 4 k-points): 8 s on 4 vCPUs (AMD EPYC).", "Our DFT code, r²SCAN DFPT Γ-point phonons, permittivity and Born charges with their ground state (6 atoms, 405 k-points, further k-points of its own for the field's response): 49 s on 16 vCPUs (AMD EPYC).", "pydefect, finite-size charge corrections, 9 runs: 2 s each on 4 vCPUs (AMD EPYC), summing to 18 s.", "Its runs, timed or not, include those on the perfect crystal, and any on an element, but not those behind its hull of competing phases."]}}